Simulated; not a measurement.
{"material": "amorphous SiO₂/largely crystalline HfO₂ with an oxide layer of 50% P and 50% Zr", "family": "dipole layers between amorphous silica and largely crystalline hafnia", "design": {"dopant": "Zr", "codopant": "P", "share": 50}, "added_cations_1e14_per_cm2": {"P": 3.63, "Zr": 3.63}, "method": "Learned potentials made this structure. NEP89 quenched the two films, and PET-MAD relaxed them, and then, with every mass set to 25 u, melted the middle of the stack at 5000 K, held it at 3200 K for 4.5 ps, cooled it to 1400 K in 9 ps and then to 100 K, and relaxed it. r²SCAN at 500 eV (PAW, Γ point, dipole correction) then relaxed it for up to 12 steps, towards 0.12 eV/Å. Atoms tagged 0 stayed where the potentials put them, and those tagged 2 moved as one body. The undoped stacks' and crystalline oxides' values were calculated beforehand in the DFT code, with the same PAW files. A threshold shift is the vacuum step of a blank, which is the same stack with a layer of HfO₂, less this stack's. In trials with P alone, no chain of bonds joined the silica to the hafnia in 3 of 16 cells. The shift of such a cell is that of two separate faces with the oxide between them, and not of a bonded gate stack.", "check_against_measurements": "This method missed its check: for six elements, differences between mean shifts were 0.32 V off, where 0.25 was allowed and predicting no change gives 0.44. That supports a large change's direction, and not its size. The other quantities are unchecked. No measured shift was compared for P. No measured shift was compared for Zr.", "limits": "There is no silicon channel, gate metal or fixed charge, and the layer was put at the interface by hand. The potentials have no explicit long-range electrostatics. PET-MAD's energies favour large dipoles more than r²SCAN's do, so it probably exaggerates differences between layers. The slab's free faces can set its gap. The melt's height is fixed by an assumed volume for each oxide, which the added thickness mostly repeats.", "note": "This is one small glass. Its step scatters from glass to glass by 0.6 to 1.2 V, depending on the layer, so only the mean of many is a prediction. A state's shares are as the DFT code divides it among the atoms, and another division would give other shares.", "zero_of_the_shifts": "The blank only adds HfO₂ to HfO₂, which should shift nothing, yet its vacuum step lies 0.26 ± 0.05 V from that of the stack with no layer, for an unknown cause. So the zero of these shifts is unsure by about that much, and those from the blank were mostly more negative than the measured ones.", "threshold_shift_of_all_cells_V": {"mean": -0.347, "standard_error": 0.082, "cells": 127, "mean_from_the_stack_with_no_layer": -0.082}, "r2SCAN": {"vacuum_step_hafnia_less_silica_eV": -2.165, "slab_gap_eV": 3.888, "highest_filled_state_shares": {"O": 0.93, "Si": 0.0, "Hf": 0.06, "P": 0.0, "Zr": 0.0}, "lowest_empty_state_shares": {"O": 0.39, "Si": 0.0, "Hf": 0.61, "P": 0.0, "Zr": 0.0}, "threshold_shift_V": 1.398, "largest_force_left_eV_per_angstrom": 0.096, "dopants": {"P": {"effective_coordination_number": 3.96, "oxygen_bond_angstrom": 1.538, "share_of_its_oxygens_on_Si": 0.19, "share_of_its_oxygens_on_Hf": 0.62}, "Zr": {"effective_coordination_number": 5.59, "oxygen_bond_angstrom": 2.081, "share_of_its_oxygens_on_Si": 0.18, "share_of_its_oxygens_on_Hf": 0.68}}, "Si_O_Si_bridges": 44, "oxygens_on_one_Si": 8, "O_O_bonds": 0}, "structure_from_the_learned_potentials": {"cell_angstrom": [10.5, 10.5, 30.0], "elements": "O Si Si O O Si Si O O Si O O O O O O Si Si O O O O O Si O O O O O Si O O Si Si Si O O O O O Si O Si O O Si O Si O O O O O O Si Si Si O Si O Si O O O O O Si Si Si O O O O O Hf O O O O O Hf O Hf O Hf O O O O Hf O O O O O Hf O Hf Hf O Hf O O Hf Hf O O O O Hf O O Hf O O Hf Hf O Hf Hf O Hf Hf O O O Hf O O O O Hf O Hf O O Hf Hf O O O O O O P O O O O P O Zr O O O Zr O O O O O O O P O Zr P O Zr O", "tags": "10001001011011011111001100001111101001110010110010011001110010110010011122221221212122121122222112222121121211221221121211111121211221122211111111111111111111111111111111", "positions_angstrom": [[0.113, 3.9, 10.658], [0.858, 0.258, 6.682], [0.683, 7.931, 6.334], [0.767, 7.976, 7.964], [7.637, 1.713, 13.284], [5.648, 7.048, 6.588], [1.409, 3.101, 6.747], [4.329, 6.414, 14.997], [6.904, 7.275, 5.536], [2.675, 0.972, 11.678], [10.459, 8.34, 12.165], [8.52, 2.298, 8.209], [4.021, 0.574, 10.824], [7.022, 9.882, 14.454], [2.857, 6.079, 8.054], [10.278, 1.769, 12.732], [1.062, 6.254, 14.231], [7.326, 0.132, 13.06], [8.235, 8.236, 10.632], [1.928, 7.985, 9.91], [10.346, 3.455, 6.489], [1.143, 9.414, 5.8], [2.555, 1.581, 13.172], [9.394, 9.138, 11.281], [4.306, 6.373, 5.933], [8.108, 4.556, 6.988], [7.948, 8.412, 7.621], [8.141, 2.042, 5.736], [6.135, 10.453, 11.999], [7.521, 2.501, 9.509], [9.302, 6.083, 11.476], [1.828, 7.599, 13.66], [5.165, 6.463, 11.495], [8.178, 8.204, 6.0], [5.584, 0.299, 10.529], [1.36, 10.481, 8.205], [1.685, 6.778, 5.806], [2.074, 2.17, 10.712], [6.031, 9.557, 9.538], [1.86, 5.443, 15.361], [8.206, 0.493, 6.29], [6.148, 6.028, 7.737], [8.828, 2.377, 12.397], [6.993, 0.261, 7.385], [0.755, 5.269, 12.969], [1.214, 8.964, 12.971], [1.627, 2.932, 8.334], [8.802, 3.104, 6.813], [10.212, 9.714, 9.99], [5.395, 8.51, 7.318], [6.852, 3.969, 9.239], [8.42, 2.273, 10.819], [4.085, 6.707, 10.381], [9.749, 0.4, 6.804], [2.838, 5.842, 6.46], [1.536, 3.487, 9.931], [8.149, 6.646, 10.551], [6.625, 6.248, 10.905], [6.639, 9.308, 8.053], [1.596, 1.596, 6.114], [10.1, 4.776, 11.948], [2.412, 4.269, 6.174], [4.93, 5.282, 12.695], [6.22, 1.574, 9.758], [9.667, 7.594, 5.811], [8.064, 9.692, 5.295], [2.65, 6.504, 9.61], [0.899, 9.18, 9.055], [7.376, 5.182, 8.305], [8.444, 6.093, 9.071], [8.956, 3.95, 12.741], [2.227, 4.987, 10.14], [4.729, 6.712, 22.894], [4.399, 8.461, 24.705], [3.251, 10.211, 24.279], [7.208, 4.962, 24.658], [6.433, 6.454, 18.72], [9.652, 8.464, 24.702], [7.251, 10.215, 22.699], [6.505, 0.082, 18.724], [0.587, 1.462, 23.172], [9.231, 7.056, 19.639], [5.844, 4.961, 23.18], [9.246, 9.787, 19.785], [3.254, 3.211, 24.276], [1.956, 4.967, 24.655], [4.068, 6.492, 17.56], [7.257, 6.706, 22.697], [6.084, 5.055, 21.022], [7.46, 10.252, 20.476], [4.727, 3.212, 22.886], [4.725, 10.214, 22.894], [9.978, 6.715, 22.889], [1.954, 1.462, 24.645], [9.651, 4.967, 24.705], [4.783, 5.137, 19.146], [4.041, 7.113, 19.998], [8.507, 6.712, 24.282], [5.842, 1.464, 23.183], [9.649, 1.457, 24.7], [8.505, 3.213, 24.287], [4.029, 9.941, 19.763], [2.001, 3.216, 22.692], [2.231, 10.414, 20.588], [7.197, 3.226, 20.613], [7.257, 3.212, 22.7], [3.295, 1.729, 20.372], [9.977, 3.216, 22.896], [0.829, 1.482, 21.078], [0.246, 8.502, 18.909], [9.971, 10.212, 22.884], [7.21, 8.461, 24.65], [6.159, 10.443, 16.135], [2.001, 10.209, 22.691], [2.006, 6.711, 22.692], [4.051, 8.367, 18.407], [7.438, 6.648, 20.438], [4.396, 1.466, 24.704], [6.081, 6.568, 16.556], [3.253, 6.711, 24.28], [3.38, 4.822, 20.726], [2.238, 6.561, 20.652], [10.127, 5.108, 19.11], [8.046, 7.086, 16.397], [0.777, 4.994, 21.058], [1.048, 0.011, 19.033], [0.592, 4.966, 23.177], [4.652, 0.636, 14.948], [1.958, 8.464, 24.649], [4.479, 1.142, 17.222], [1.251, 8.484, 20.91], [8.505, 10.211, 24.281], [7.208, 1.466, 24.659], [10.039, 1.37, 19.24], [5.746, 3.225, 19.214], [4.398, 4.957, 24.699], [0.591, 8.465, 23.174], [5.84, 8.463, 23.18], [9.825, 2.163, 15.543], [6.052, 1.371, 21.06], [0.718, 9.909, 14.186], [8.497, 4.679, 20.212], [5.484, 8.649, 16.843], [5.512, 4.719, 16.9], [3.732, 1.488, 15.853], [8.906, 2.756, 17.906], [6.62, 8.452, 20.939], [9.554, 0.513, 17.396], [1.113, 6.481, 19.02], [9.538, 6.822, 16.381], [5.2, 7.562, 12.777], [3.438, 4.79, 16.433], [10.092, 6.682, 14.928], [9.801, 5.513, 17.151], [2.213, 8.573, 18.182], [4.958, 1.308, 19.243], [3.818, 2.974, 15.545], [7.485, 1.446, 16.294], [3.162, 4.082, 18.291], [10.218, 8.023, 17.03], [8.666, 10.151, 12.269], [2.286, 1.076, 15.946], [6.641, 6.241, 14.469], [8.932, 1.761, 16.718], [0.562, 3.232, 19.126], [0.885, 1.326, 14.32], [5.286, 6.357, 13.817], [8.502, 1.676, 20.496], [2.058, 3.31, 20.486], [1.992, 9.954, 11.897]]}, "structure_after_r2SCAN": {"cell_angstrom": [10.5, 10.5, 30.0], "elements": "O Si Si O O Si Si O O Si O O O O O O Si Si O O O O O Si O O O O O Si O O Si Si Si O O O O O Si O Si O O Si O Si O O O O O O Si Si Si O Si O Si O O O O O Si Si Si O O O O O Hf O O O O O Hf O Hf O Hf O O O O Hf O O O O O Hf O Hf Hf O Hf O O Hf Hf O O O O Hf O O Hf O O Hf Hf O Hf Hf O Hf Hf O O O Hf O O O O Hf O Hf O O Hf Hf O O O O O O P O O O O P O Zr O O O Zr O O O O O O O P O Zr P O Zr O", "tags": "10001001011011011111001100001111101001110010110010011001110010110010011122221221212122121122222112222121121211221221121211111121211221122211111111111111111111111111111111", "positions_angstrom": [[0.258, 3.963, 10.663], [0.858, 0.258, 6.682], [0.683, 7.931, 6.334], [0.767, 7.976, 7.964], [7.817, 1.864, 13.22], [5.648, 7.048, 6.588], [1.409, 3.101, 6.747], [4.736, 7.0, 14.96], [6.904, 7.275, 5.536], [2.847, 1.044, 11.529], [10.554, 8.487, 12.237], [8.52, 2.298, 8.209], [4.147, 0.572, 10.681], [7.336, 10.091, 14.443], [2.857, 6.079, 8.054], [10.49, 1.774, 12.695], [1.48, 6.457, 14.045], [7.472, 0.295, 13.002], [8.297, 8.218, 10.716], [1.951, 7.999, 9.909], [10.346, 3.455, 6.489], [1.143, 9.414, 5.8], [2.874, 1.65, 13.029], [9.456, 9.166, 11.294], [4.306, 6.373, 5.933], [8.108, 4.556, 6.988], [7.948, 8.412, 7.621], [8.141, 2.042, 5.736], [6.198, 10.561, 12.056], [7.62, 2.559, 9.546], [9.437, 6.114, 11.448], [2.204, 7.757, 13.35], [5.283, 6.603, 11.424], [8.178, 8.204, 6.0], [5.719, 0.294, 10.538], [1.36, 10.481, 8.205], [1.685, 6.778, 5.806], [2.249, 2.261, 10.64], [6.13, 9.524, 9.577], [2.353, 5.738, 15.182], [8.206, 0.493, 6.29], [6.148, 6.028, 7.737], [9.066, 2.477, 12.38], [6.993, 0.261, 7.385], [1.029, 5.418, 12.879], [1.415, 9.112, 12.858], [1.627, 2.932, 8.334], [8.802, 3.104, 6.813], [10.211, 9.708, 9.966], [5.395, 8.51, 7.318], [6.852, 3.969, 9.239], [8.589, 2.472, 10.818], [4.17, 6.78, 10.333], [9.749, 0.4, 6.804], [2.838, 5.842, 6.46], [1.645, 3.55, 9.892], [8.248, 6.634, 10.538], [6.715, 6.212, 10.854], [6.639, 9.308, 8.053], [1.596, 1.596, 6.114], [10.315, 4.873, 11.95], [2.412, 4.269, 6.174], [5.069, 5.604, 12.783], [6.41, 1.547, 9.815], [9.667, 7.594, 5.811], [8.064, 9.692, 5.295], [2.713, 6.543, 9.6], [0.899, 9.18, 9.055], [7.376, 5.182, 8.305], [8.49, 6.077, 9.05], [9.268, 4.018, 12.827], [2.363, 5.021, 10.148], [5.452, 7.332, 22.676], [5.122, 9.081, 24.487], [3.973, 10.832, 24.061], [7.93, 5.582, 24.441], [7.042, 7.0, 18.518], [10.375, 9.084, 24.484], [7.973, 10.835, 22.482], [7.105, 0.679, 18.497], [1.309, 2.082, 22.955], [9.865, 7.673, 19.458], [6.566, 5.581, 22.963], [9.874, 10.399, 19.555], [3.976, 3.831, 24.059], [2.678, 5.587, 24.437], [4.59, 6.98, 17.492], [7.979, 7.326, 22.48], [6.741, 5.646, 20.819], [8.102, 10.861, 20.254], [5.449, 3.832, 22.668], [5.448, 10.834, 22.677], [10.7, 7.335, 22.672], [2.677, 2.082, 24.427], [10.374, 5.587, 24.488], [5.425, 5.684, 19.002], [4.69, 7.754, 19.885], [9.229, 7.332, 24.064], [6.564, 2.084, 22.966], [10.372, 2.078, 24.483], [9.227, 3.833, 24.07], [4.646, 10.542, 19.544], [2.724, 3.836, 22.475], [2.864, 11.014, 20.368], [7.878, 3.814, 20.398], [7.979, 3.832, 22.483], [3.962, 2.321, 20.23], [10.7, 3.836, 22.679], [1.493, 2.1, 20.844], [0.852, 9.102, 18.656], [10.694, 10.832, 22.666], [7.933, 9.081, 24.433], [6.661, 10.951, 16.066], [2.724, 10.829, 22.474], [2.728, 7.331, 22.475], [4.646, 8.916, 18.254], [8.073, 7.248, 20.221], [5.118, 2.086, 24.487], [6.605, 7.091, 16.365], [3.976, 7.331, 24.062], [4.019, 5.451, 20.533], [2.877, 7.196, 20.44], [10.772, 5.719, 18.969], [8.568, 7.544, 16.156], [1.454, 5.597, 20.844], [1.692, 0.61, 18.81], [1.315, 5.586, 22.96], [5.169, 1.142, 14.818], [2.68, 9.084, 24.432], [4.959, 1.659, 17.079], [1.874, 9.099, 20.706], [9.227, 10.831, 24.063], [7.93, 2.086, 24.442], [10.684, 1.959, 19.024], [6.425, 3.811, 19.007], [5.12, 5.578, 24.482], [1.313, 9.085, 22.956], [6.562, 9.083, 22.963], [10.383, 2.676, 15.346], [6.715, 1.975, 20.839], [1.116, 10.031, 14.158], [9.142, 5.297, 20.048], [6.047, 9.137, 16.739], [6.027, 5.245, 16.722], [4.216, 1.978, 15.692], [9.448, 3.206, 17.71], [7.283, 9.064, 20.728], [10.239, 1.013, 17.167], [1.737, 7.082, 18.805], [10.057, 7.282, 16.207], [5.448, 7.855, 12.551], [3.955, 5.276, 16.332], [10.594, 7.034, 14.776], [10.313, 6.014, 17.034], [2.817, 9.148, 17.992], [5.565, 1.924, 19.047], [4.299, 3.468, 15.411], [8.101, 1.84, 16.08], [3.776, 4.497, 18.213], [10.741, 8.502, 16.821], [8.742, 10.299, 12.136], [2.779, 1.534, 15.773], [6.99, 6.684, 14.255], [9.523, 2.224, 16.519], [1.159, 3.84, 18.908], [1.258, 1.472, 14.212], [5.586, 6.788, 13.713], [9.17, 2.267, 20.314], [2.73, 3.917, 20.207], [2.051, 10.099, 11.71]]}, "run_times": ["melt and quench of 2 cells with the learned potential PET-MAD, 64 runs (170 atoms): 2,089 to 5,265 s each on 4 vCPUs (AMD EPYC, Intel Xeon).", "r²SCAN relaxation, 128 runs (170 atoms): 126 to 1,198 s each on 16 vCPUs (AMD EPYC, Intel Xeon).", "HSE06 single point, 4 runs (170 atoms): 763 to 935 s each on 16 vCPUs (Intel Xeon)."]}